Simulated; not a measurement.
{"formula": "ThTc2", "space_group": "P6_3/mmc", "property": "phonon spectrum", "method": {"name": "harmonic phonons by finite displacements in r²SCAN", "program": "The DFT code for the forces and phonopy 4.13 for the interpolation, with our own scripts for the force constants and sums", "known_error": "In our tests on crystals that r²SCAN makes metals without moments, the entropy at 298 K was typically 2% from the measured one and at worst 13% too low (13 crystals), the highest optical frequency at Γ, without any longitudinal shift, typically 4% and at worst 14% (14), and the zone's boundary wasn't tested."}, "notes": ["The force constants are from frozen waves at 8 distinct wavevectors, on a superlattice that is at least 18 Å across. The softest waves were calculated again with more k-points.", "The electrons are smeared by 0.15 eV, which weakens any anomaly that comes from the Fermi surface.", "The sums over the modes are given whether or not the crystal survives to each temperature, and leave out anharmonicity, thermal expansion and the electrons' part.", "The k-points can move a metal's low modes far: in our tests a denser mesh raised one by half in one metal, and made a large imaginary one real in another.", "An instability that the Fermi surface causes between the calculated wavevectors could be missed, as could a weak one to a uniform strain.", "The Debye temperature is that of a Debye spectrum with the same mean frequency, and can lie far from the usual one, which rests on the sound waves.", "The dispersion's lines are in the reciprocal axes of the conventional cell, and run from Γ up to the wave that doubles the primitive cell. A point with * is interpolated, which is least sure for the lowest branches, and can make a real mode imaginary.", "The vibrations are calculated without spin–orbit coupling, which can shift them with such heavy atoms."], "caution": "The crystal's structure or ground state is in some doubt; see the notes after the results.", "structure": {"cell": {"a": 5.229, "c": 9.789}, "sites": [["Th", "4f", "1/3", "2/3", 0.0648], ["Tc", "2a", 0, 0, 0], ["Tc", "6h", 0.8306, 0.6612, 0.25]], "relaxed_in": "r²SCAN", "starting_structure": "a calculated one from the Materials Project"}, "values": {"has_imaginary_modes": false, "highest_frequency_cm-1": 256, "optical_frequencies_at_gamma_cm-1": [31, 31, 61, 61, 65, 65, 84, 105, 106, 106, 107, 107, 110, 110, 111, 111, 111, 111, 139, 148, 157, 163, 170, 170, 176, 176, 176, 176, 184, 184, 209, 254, 256], "frequencies_at_zone_boundary_cm-1": {"A": [17, 17, 17, 17, 65, 65, 68, 68, 68, 68, 101, 101, 108, 108, 108, 108, 110, 110, 110, 110, 131, 131, 142, 142, 171, 171, 171, 171, 179, 179, 179, 179, 195, 195, 253, 253], "M": [46, 47, 66, 68, 70, 73, 76, 77, 79, 79, 81, 94, 100, 108, 110, 112, 117, 126, 131, 144, 146, 148, 153, 162, 164, 170, 172, 172, 176, 177, 177, 178, 189, 224, 231, 231], "L": [54, 54, 60, 60, 76, 76, 77, 77, 82, 82, 84, 84, 96, 96, 118, 118, 125, 125, 129, 129, 146, 146, 158, 158, 167, 167, 168, 168, 174, 174, 183, 183, 209, 209, 232, 232]}, "dispersion_cm-1": {"(ζ, 0, 0)": {"ζ = 0": [0, 0, 0, 31, 31, 61, 61, 65, 65, 84, 105, 106, 106, 107, 107, 110, 110, 111, 111, 111, 111, 139, 148, 157, 163, 169, 169, 176, 176, 176, 176, 184, 184, 209, 254, 256], "ζ = 1/4*": [18, 19, 50, 59, 62, 65, 70, 76, 81, 86, 91, 94, 99, 101, 109, 117, 120, 124, 125, 125, 130, 140, 148, 160, 160, 166, 171, 175, 178, 183, 184, 188, 188, 217, 243, 246], "ζ = 1/2": [46, 47, 66, 68, 70, 73, 76, 77, 79, 79, 81, 94, 100, 108, 110, 112, 117, 126, 131, 144, 146, 148, 153, 162, 164, 170, 172, 172, 176, 177, 177, 178, 189, 224, 231, 231]}, "(ζ, ζ, 0)": {"ζ = 0": [0, 0, 0, 31, 31, 61, 61, 65, 65, 84, 105, 106, 106, 107, 107, 110, 110, 111, 111, 111, 111, 139, 148, 157, 163, 169, 169, 176, 176, 176, 176, 184, 184, 209, 254, 256], "ζ = 1/3": [60, 61, 61, 63, 63, 65, 65, 67, 74, 74, 93, 93, 100, 101, 110, 119, 119, 125, 125, 151, 155, 156, 159, 159, 159, 159, 180, 182, 182, 185, 185, 198, 200, 222, 222, 225], "ζ = 1/2": [46, 47, 66, 68, 70, 73, 76, 77, 79, 79, 81, 94, 100, 108, 110, 112, 117, 126, 131, 144, 146, 148, 153, 162, 164, 170, 172, 172, 176, 177, 177, 178, 189, 224, 231, 231]}, "(0, 0, ζ)": {"ζ = 0": [0, 0, 0, 31, 31, 61, 61, 65, 65, 84, 105, 106, 106, 107, 107, 110, 110, 111, 111, 111, 111, 139, 148, 157, 163, 169, 169, 176, 176, 176, 176, 184, 184, 209, 254, 256], "ζ = 1/4*": [8, 8, 26, 26, 35, 64, 64, 67, 67, 81, 103, 105, 106, 106, 108, 108, 110, 110, 111, 111, 116, 140, 145, 146, 170, 170, 174, 174, 177, 177, 178, 182, 182, 205, 253, 255], "ζ = 1/2": [17, 17, 17, 17, 65, 65, 68, 68, 68, 68, 101, 101, 108, 108, 108, 108, 110, 110, 110, 110, 131, 131, 142, 142, 171, 171, 171, 171, 179, 179, 179, 179, 195, 195, 253, 253]}}, "density_of_states": {"bin_width_cm-1": 20, "percent_of_modes": [1, 3, 6, 14, 13, 10, 11, 9, 14, 11, 3, 4, 2]}, "mean_frequency_cm-1": 129, "mean_frequency_by_element_cm-1": {"Th": 90, "Tc": 148}, "debye_temperature_of_the_mean_frequency_K": 247, "widest_gap_cm-1": 0, "zero_point_energy_meV_per_atom": 23.9, "vibrational_free_energy_meV_per_atom": {"50 K": 23, "100 K": 17, "200 K": -8, "298 K": -44, "600 K": -199, "1000 K": -465}, "vibrational_entropy_J_per_K_mol_atoms": {"50 K": 5.9, "100 K": 16.1, "200 K": 30.7, "298 K": 40.1, "600 K": 57.2, "1000 K": 69.9}, "isochoric_heat_capacity_J_per_K_mol_atoms": {"50 K": 10.3, "100 K": 18.6, "200 K": 23.0, "298 K": 24.0, "600 K": 24.7, "1000 K": 24.9}, "isochoric_specific_heat_at_298_K_J_per_g_K": 0.169, "mean_on_site_force_constant_N_per_m": {"Th": 128, "Tc": 142}, "rms_displacement_along_one_axis_at_298_K_Å": {"Th": 0.095, "Tc": 0.096}, "rms_displacement_along_one_axis_at_0_K_Å": {"Th": 0.032, "Tc": 0.038}, "rms_displacement_by_axis_at_298_K_Å": {"Th": {"c": 0.091, "perpendicular to c": 0.097}, "Tc": {"c": 0.08, "perpendicular to c": 0.102}}}, "ground_state": {"method": "r²SCAN", "program": "dft", "energy_above_hull_meV_per_atom": 0, "magnetic_order": "none"}, "notes_on_the_results": {"notes": ["The zone's boundary is listed only where a wave doubles the cell. The softest mode there has 56% of its kinetic energy on Th and 44% on Tc, and moves the atoms mostly perpendicular to c. Tc moves furthest.", "The spectrum has no gap wider than 6 cm⁻¹.", "The remaining notes are on the crystal's structure and ground state.", "Learned potentials relaxed some other structures of this formula and put them higher, and DFT didn't calculate them, so one may still be lower."]}, "run_times": {"this_property": ["r²SCAN single point (12 atoms, 648 k-points): 74 s on 4 vCPUs (Intel Xeon).", "r²SCAN single point, 43 runs: from 41 s (12 atoms, 1,536 k-points) to 36 min (72 atoms, 108 k-points) on 16 vCPUs (Intel Xeon), summing to 7.4 h.", "phonopy, phonon spectrum and thermal properties from given force constants (12 atoms): 2 s on 4 vCPUs (Intel Xeon).", "phonopy, phonon density of states from given force constants (12 atoms): 1 s on 4 vCPUs (Intel Xeon).", "phonopy, phonon dispersion from given force constants (12 atoms): 1 s on 4 vCPUs (Intel Xeon).", "Together these used 119 vCPU-hours."]}}